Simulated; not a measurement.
{"formula": "MgPd5Te", "space_group": "P4/mmm", "property": "orbital make-up of the electronic states", "method": {"name": "r²SCAN, with Löwdin's projections of the states", "program": "our DFT code", "known_error": "In our tests on 61 crystals, our DFT code and VASP agreed within 0.05 eV on a centre and 1 point on a share nine times in ten, but another choice of orbitals often changes a share by 10 to 60% of itself, and typically moves a centre by 0.1 eV, or by 0.3 for an early metal's d and 0.7 for a metal's p."}, "notes": ["Our DFT code projects the states on free atoms' orbitals, made orthogonal by Löwdin's method, and our own script averages over energy, so counts and shares are approximate.", "A shell's centre is the mean energy of the middle 80% of its filled states, over all its element's atoms, and its marks are the means around their 10% and 90% points. Its count includes its share of the bonds, so a formally empty shell has one too.", "Energies are from the Fermi level, and states are counted down to −12 eV, or −17 for Te 5s and Te 5p. A shell may have gaps between its marks, so its centre is a mean and needn't be a level. Weight in a distant band can pull a mark far out, and the centre too.", "Densities of states are of both spins, and are converged to about 5%, except beside narrow peaks and in dips. Those at the Fermi level are averaged over about 0.1 eV, so beside a steep edge they take in its tail.", "The rest of the states lies in shells that aren't named, such as most elements' outer s, or in no orbital, as between the atoms. Most metals' empty p shells aren't projected on, so their neighbours' counts and shares take in part of that weight.", "These states are calculated without spin–orbit coupling, which would split Te 5p."], "structure": {"cell": {"a": 4.028, "c": 7.32}, "sites": [["Mg", "1a", 0, 0, 0], ["Pd", "1c", 0.5, 0.5, 0], ["Pd", "4i", 0, 0.5, 0.2618], ["Te", "1d", 0.5, 0.5, 0.5]], "relaxed_in": "r²SCAN", "starting_structure": "a calculated one, made by putting other elements into a structure from the Materials Project or the Crystallography Open Database and relaxing it with the learned potential PET-OMat"}, "values": {"filled_shells": {"Pd 4d": {"electrons_per_atom": 9.4, "centre_eV": -2.85, "lower_mark_eV": -4.7, "upper_mark_eV": -1.3}, "Te 5s": {"electrons_per_atom": 1.7, "centre_eV": -12.87, "lower_mark_eV": -13.4, "upper_mark_eV": -6.2}, "Te 5p": {"electrons_per_atom": 4.0, "centre_eV": -4.96, "lower_mark_eV": -6.6, "upper_mark_eV": -1.0}}, "states_at_the_fermi_level_per_eV_per_atom": 0.31, "mean_states_per_eV_per_atom_in_ranges_from_the_fermi_level": {"−1.5 to 0 eV": 0.78, "−0.3 to 0 eV": 0.25, "0 to 0.3 eV": 0.27, "0 to 1.5 eV": 0.36}, "shares_at_the_fermi_level_percent": {"Pd 4d": 54, "Te 5p": 23, "Te 5s": 1, "the rest": 22}, "states_at_the_fermi_level_per_eV_per_atom_of_its_element": {"Pd 4d": 0.24, "Te 5s": 0.022, "Te 5p": 0.49}}, "ground_state": {"method": "r²SCAN", "program": "our DFT code", "energy_above_hull_meV_per_atom": 0, "magnetic_order": "none"}, "notes_on_the_results": {"notes": ["Within 1.5 eV of the Fermi level the density of states, per eV and atom and averaged over about 0.1 eV, is highest (1.60) at the lower end of that range. Within 1.5 eV of the Fermi level it is lowest (0.23) at −0.25 eV."]}, "run_times": {"this_property": ["Our DFT code, r²SCAN single point with density of states (7 atoms, 405 k-points, 2,304-point k-mesh for the density of states): 36 s on 4 vCPUs (AMD EPYC)."]}}